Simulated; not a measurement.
{"formula": "Na3CeSn2S6", "space_group": "C2/m", "property": "electric field gradients and quadrupole couplings", "method": {"name": "r²SCAN", "program": "dft", "known_error": "In our tests on 74 crystals, none a known magnet or with a U, 83 quadrupole couplings lay typically 10% from the measured ones, but small ones can be far off, and in four salts with nearly degenerate d orbitals Fe's Mössbauer splittings were mostly 1.6 to 3 times too large."}, "notes": ["The gradients are for atoms at rest. Vzz is the tensor's principal value of largest size. A coupling is the size of eQVzz/h, for the isotope's tabulated quadrupole moment Q (Stone, IAEA, INDC(NDS)-0833, 2021). A site's number counts its element's sites in the structure's order.", "Spin–orbit coupling is left out, which can move the gradients at and beside Ce and Sn. In our tests it moved some heavy elements' by next to nothing, and Bi's in Bi₂Se₃ by over half.", "The gradients are those of the magnetic state, whose order, uneven filling of the orbitals or slight distortion can give a site a gradient or an asymmetry that the structure's symmetry forbids. Where it makes a site's atoms differ, the largest is given. An NQR line leaves out the hyperfine field of that order, which would split it.", "The remaining notes are on the crystal's structure and ground state.", "r²SCAN leaves the 4f electron of trivalent Ce at the Fermi level, which can make an insulator a metal. A partly filled 4f shell has several states in r²SCAN, and a calculation can end in one that is up to 0.1 eV per atom above the lowest."], "caution": "Some of these results are doubtful; see the notes after them.", "structure": {"cell": {"a": 6.986, "b": 12.094, "c": 6.982, "beta": 109.44}, "sites": [["Na", "2a", 0, 0, 0], ["Na", "4g", 0, 0.3292, 0], ["Ce", "2d", 0, 0.5, 0.5], ["Sn", "4h", 0, 0.166, 0.5], ["S", "4i", 0.2455, 0, 0.7295], ["S", "8j", 0.2416, 0.3345, 0.7291]], "relaxed_in": "r²SCAN", "starting_structure": "a calculated one from the Alexandria database"}, "values": {"sites": {"Na1": {"Vzz_1e21_V_per_m2": -0.19, "asymmetry": 0.97, "Vzz_axis": "at 46° to its shortest bond (to S)", "isotope": "23Na", "quadrupole_coupling_size_MHz": 0.467, "highest_NQR_line_MHz": 0.267}, "Na2": {"Vzz_1e21_V_per_m2": -0.17, "asymmetry": 0.52, "Vzz_axis": "at 54° to its shortest bond (to S)", "isotope": "23Na", "quadrupole_coupling_size_MHz": 0.418, "highest_NQR_line_MHz": 0.218}, "Ce": {"Vzz_1e21_V_per_m2": null}, "Sn": {"Vzz_1e21_V_per_m2": 0.61, "asymmetry": 0.11}, "S1": {"Vzz_1e21_V_per_m2": -6.81, "asymmetry": 0.22, "isotope": "33S", "quadrupole_coupling_size_MHz": 11.4, "highest_NQR_line_MHz": 5.76}, "S2": {"Vzz_1e21_V_per_m2": -6.65, "asymmetry": 0.24, "isotope": "33S", "quadrupole_coupling_size_MHz": 11.2, "highest_NQR_line_MHz": 5.64}}}, "ground_state": {"method": "r²SCAN", "program": "dft", "energy_above_hull_meV_per_atom": 69, "magnetic_order": "ferromagnetic", "kind_of_order_is_decided_in_this_method": false}, "notes_on_the_results": {"notes": ["In 10²¹ V/m², Vzz comes out as +9.14 (asymmetry 0.01) at Ce. That isn't given as a value, since the f shell may be partly filled, and this calculation can't be relied on for which of its orbitals are filled.", "At Sn, S1 and S2, a coarser mesh of k-points may change the gradient by up to a quarter, or by 0.04 × 10²¹ V/m² where it is small.", "Where the asymmetry is near 1, Vzz's sign and axis say little.", "The remaining notes are on the crystal's structure and ground state.", "The magnetic order is undecided, since the lowest states are too close to rank with confidence. DFT often gives a metal weak moments that the real one lacks, so this one's may not be real."]}, "run_times": {"this_property": ["r²SCAN single point with electric field gradients, 2 runs (12 atoms, spin-polarised): 98 s (288 k-points) and 2.5 min (9×9×9 k-mesh) on 16 vCPUs (Intel Xeon)."]}}